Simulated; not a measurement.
{"material": "HfO2 with La on 6.25% of the cation sites and Ta on 6.25% of the cation sites, as a (001) film at 0% biaxial strain", "wanted": "its permittivity, stiffness and piezoelectric constants", "series": ["Fluorite oxides with 2 La on cation sites and 2 Ta on cation sites, in a cell of 32 formula units, as a (001) film at 0% strain: the host changes", "HfO2 with 2 X on cation sites and 2 Ta on cation sites, in a cell of 32 formula units, as a (001) film at 0% strain: the element X changes", "HfO2 with 2 La on cation sites and 2 Ta on cation sites, in a cell of 32 formula units, as a (001) film: the strain changes"], "method": "Plane-wave PAW DFT in our DFT code, at 0 K, in a neutral periodic cell of 32 formula units, Hf28La2Ta2O64, with a smooth cutoff centred at 570 eV (510 in HSE06). Structures were searched with the learned potential PET-MAD, and relaxed on the forces of r²SCAN+rVV10. The cations are in one fixed quasi-random arrangement. The search for the tetragonal phase leans against forms in which Hf and Zr lose their eighth bond, so such a form can lie lower. The film is a bulk cell with no surfaces, whose plane is held at this strain from the same composition's stress-free polar phase (positive is tensile). It can stretch and shear out of that plane. The other phases are clamped to that plane, each in the lowest of the orientations that fit it best. One that wasn't found may last in an orientation that fits less well. Values in r²SCAN, PBEsol and LDA are each relaxed again in that functional, on its own lattice. Gaps are between the last filled and the first empty level on four k-points that include Γ, after a search for lower electronic states, and HSE06's are on the r²SCAN+rVV10 structures. Optical permittivities and Born charges are by perturbation theory, on k-points that our DFT code refines. The ions' harmonic response, the stiffness and the Berry phases are by finite differences on the k-point (¼, ¼, ¼).", "definitions": "Permittivities are relative and at fixed strain, stiffnesses are at fixed field, and piezoelectric constants are the proper ones. All are those of one domain, with no part from moving walls, hopping defects or a change of phase. Axes 1, 2 and 3 are x, y and z, which lie along or near each cell's a, b and c. In the polar phase a is the long axis, and c points along the polarisation as counted from the fluorite structure. The tetragonal phase has a cell like the fluorite's, and its fourfold axis is that of its largest shift, which is usually a. d33f is along the normal of the film, with the plane across it clamped. A mean is a third of the trace. Stiffnesses are the slopes of the stress in the strained state, and C13 is that of σ3. The effective polar frequency is that at which one vibration with all the Born charges' strength would give the ions' part of the permittivity. The shifts are means along axis 3, for a field or a strain along it, and linearity is tested only there. Coordinations are Hoppe's effective ones.", "known_errors": ["Mean errors of r²SCAN+rVV10 against measurements at room temperature, with marks that were set beforehand: monoclinic and polar fluorites' static permittivity, 17% on 4 values (mark 25%); bulk yttria-stabilised zirconia's static permittivity, 21% on 4 values (mark 20%) and 44% on 1 change with doping, which misses; doped tetragonal and cubic films' static permittivity, 41% on 6 values (mark 25%), which misses; yttria-stabilised zirconia's optical permittivity, 9% on 1 value (mark 10%).", "For HfO2 and its alloys alone, the sizes were off by these amounts: static permittivity −31 to +145% (8 values).", "For ZrO2 and its alloys alone, the sizes were off by these amounts: static permittivity −11 to +27% (6 values); optical permittivity +9% (1 value).", "Laboratories differ by up to about half on these permittivities. Stiffnesses, piezoelectric constants, strained films and uncompensated vacancies weren't checked against measurements.", "Against denser k-meshes, in one or two doped cells, the semilocal permittivities, stiffnesses and e33 moved by 0.2% at most, and the shears' e by under 2%, but the one k-point splits tetragonal HfO2's two equal principal values by up to 6%.", "In 16 polar cells VASP, along our DFT code's patterns of shifts, differed on average by 2.9% in the ions' part of ε33, 3.7% in e33 and 0.6% in C33.", "In 3 doped hafnias, the standard deviation between two or three quasi-random arrangements was 0 to 2% in the monoclinic phase's mean static permittivity, 1 to 5% in the polar one's, 18 to 39% in the tetragonal one's and 7 to 43% in e33.", "In 5 doped zirconias, the standard deviation between two or three quasi-random arrangements was 0 to 1% in the monoclinic phase's mean static permittivity, 1 to 10% in the polar one's, 2 to 7% in the tetragonal one's and 3 to 32% in e33."], "doubts": ["Some of these results are doubtful; see the notes after them."], "phases": {"polar orthorhombic (Pca2₁)": {"mean_static_permittivity": {"r²SCAN+rVV10": 22.9, "r²SCAN": 23.8, "PBEsol": 24.3, "LDA": 22.9}, "static_permittivity_normal_to_the_film": {"r²SCAN+rVV10": 23.3, "r²SCAN": 24.3, "PBEsol": 24.3, "LDA": 22.8}, "static_permittivity_11_22_33": {"r²SCAN+rVV10": [20.2, 25.1, 23.3], "r²SCAN": [20.7, 26.4, 24.3], "PBEsol": [21.5, 27.2, 24.3], "LDA": [20.4, 25.6, 22.8]}, "mean_optical_permittivity": {"r²SCAN+rVV10": 4.79, "r²SCAN": 4.76, "PBEsol": 5.2, "LDA": 5.23}, "e33_C_per_m2": {"r²SCAN+rVV10": -1.56, "r²SCAN": -1.45, "PBEsol": -1.47, "LDA": -1.61}, "e31_C_per_m2": {"r²SCAN+rVV10": -1.83, "r²SCAN": -2.19, "PBEsol": -1.75, "LDA": -1.42}, "e32_C_per_m2": {"r²SCAN+rVV10": -1.44, "r²SCAN": -1.48, "PBEsol": -1.38, "LDA": -1.31}, "e15_C_per_m2": {"r²SCAN+rVV10": -0.26, "r²SCAN": -0.34, "PBEsol": -0.24, "LDA": -0.16}, "e24_C_per_m2": {"r²SCAN+rVV10": 0.67, "r²SCAN": 0.65, "PBEsol": 0.71, "LDA": 0.76}, "d33f_pm_per_V": {"r²SCAN+rVV10": -4.19, "r²SCAN": -3.85, "PBEsol": -4.09, "LDA": -4.36}, "C11_C22_C33_GPa": {"r²SCAN+rVV10": [372, 401, 382], "r²SCAN": [342, 397, 385], "PBEsol": [357, 384, 369], "LDA": [398, 405, 381]}, "C23_C13_C12_GPa": {"r²SCAN+rVV10": [136, 113, 149], "r²SCAN": [133, 103, 135], "PBEsol": [133, 114, 145], "LDA": [143, 131, 166]}, "C44_C55_C66_GPa": {"r²SCAN+rVV10": [93, 89, 129], "r²SCAN": [91, 82, 123], "PBEsol": [86, 83, 122], "LDA": [91, 92, 132]}, "gap_eV": {"r²SCAN+rVV10": 4.16, "r²SCAN": 4.18, "PBEsol": 3.67, "LDA": 3.65, "HSE06": 5.31}, "lattice_constants_A": {"r²SCAN+rVV10": [5.255, 5.058, 5.08], "r²SCAN": [5.274, 5.07, 5.096], "PBEsol": [5.251, 5.057, 5.078], "LDA": [5.203, 5.017, 5.034]}, "what_explains_them_in_r²SCAN+rVV10": {"angles_deg": [89.5, 89.7, 90.0], "volume_per_cation_site_A3": 33.76, "density_g_per_cm3": 10.239, "by_element": {"La": {"coordination": 6.8, "bond_A": 2.367, "bader_charge_e": 2.15, "mean_born_charge_e": 4.33, "shift_against_O_pm_per_MV_per_cm": 0.96, "shift_against_O_pm_per_percent_of_strain": -2.21}, "Hf": {"coordination": 6.7, "bond_A": 2.134, "bader_charge_e": 2.73, "mean_born_charge_e": 5.23, "shift_against_O_pm_per_MV_per_cm": 0.76, "shift_against_O_pm_per_percent_of_strain": -1.08}, "Ta": {"coordination": 6.5, "bond_A": 2.045, "bader_charge_e": 3.03, "mean_born_charge_e": 6.19, "shift_against_O_pm_per_MV_per_cm": 0.7, "shift_against_O_pm_per_percent_of_strain": -1.06}, "O": {"coordination": 3.3, "bond_A": 2.131, "bader_charge_e": -1.36, "mean_born_charge_e": -2.61}}, "mean_stress_in_the_plane_GPa": 0.1, "anions'_mean_polar_shift_A": 0.28, "effective_polar_frequency_per_cm": 295, "ions'_part_of_the_permittivity_33": {"linear": 18.6, "between fields of ±1 MV/cm": 18.6}, "with_the_ions_clamped": {"e33_C_per_m2": 0.62, "C33_GPa": 445}, "ions'_part_of_e33_C_per_m2": {"linear": -2.18, "between strains of ±0.5%": -2.19}}}, "tetragonal (P4₂/nmc)": {"orientation": "It has its fourfold axis in the film's plane.", "mean_static_permittivity": {"r²SCAN+rVV10": 30.3, "r²SCAN": 31.4, "PBEsol": 31.5, "LDA": 31.6}, "static_permittivity_normal_to_the_film": {"r²SCAN+rVV10": 36.6, "r²SCAN": 38.6, "PBEsol": 38.6, "LDA": 38.4}, "static_permittivity's_principal_values": {"r²SCAN+rVV10": [18.5, 34.3, 38.2], "r²SCAN": [18.5, 32.9, 42.9], "PBEsol": [19.7, 34.3, 40.5], "LDA": [19.9, 36.3, 38.5]}, "mean_optical_permittivity": {"r²SCAN+rVV10": 4.74, "r²SCAN": 4.71, "PBEsol": 5.14, "LDA": 5.18}, "gap_eV": {"r²SCAN+rVV10": 4.42, "r²SCAN": 4.46, "PBEsol": 3.92, "LDA": 3.87, "HSE06": 5.59}, "lattice_constants_A": {"r²SCAN+rVV10": [5.255, 5.058, 5.106], "r²SCAN": [5.274, 5.07, 5.121], "PBEsol": [5.251, 5.057, 5.106], "LDA": [5.203, 5.017, 5.058]}, "share_of_Hf_and_Zr_with_eight_bonds_of_those_that_vacancies_allow": {"r²SCAN+rVV10": 0.39, "r²SCAN": 0.36, "PBEsol": 0.39, "LDA": 0.46}, "what_explains_them_in_r²SCAN+rVV10": {"angles_deg": [92.2, 91.4, 90.0], "volume_per_cation_site_A3": 33.9, "density_g_per_cm3": 10.198, "by_element": {"La": {"coordination": 7.5, "bond_A": 2.408, "bader_charge_e": 2.15, "mean_born_charge_e": 4.26, "shift_against_O_pm_per_MV_per_cm": 1.07}, "Hf": {"coordination": 6.4, "bond_A": 2.125, "bader_charge_e": 2.73, "mean_born_charge_e": 5.22, "shift_against_O_pm_per_MV_per_cm": 1.34}, "Ta": {"coordination": 5.7, "bond_A": 1.989, "bader_charge_e": 3.02, "mean_born_charge_e": 6.18, "shift_against_O_pm_per_MV_per_cm": 1.18}, "O": {"coordination": 3.1, "bond_A": 2.122, "bader_charge_e": -1.36, "mean_born_charge_e": -2.61}}, "mean_stress_in_the_plane_GPa": -1.6, "anions'_mean_tetragonal_shift_along_a_b_c_A": [0.31, 0.06, 0.06], "effective_polar_frequency_per_cm": 246, "ions'_part_of_the_permittivity_33": {"linear": 31.8, "between fields of ±1 MV/cm": 32.1}}}, "monoclinic (P2₁/c)": {"orientation": "It has its long axis (when stress-free) along the film's normal and its twofold axis in the film's plane.", "mean_static_permittivity": {"r²SCAN+rVV10": 18.8, "r²SCAN": 19.4, "PBEsol": 19.7, "LDA": 18.7}, "static_permittivity_normal_to_the_film": {"r²SCAN+rVV10": 15.6, "r²SCAN": 16.1, "PBEsol": 16.3, "LDA": 15.4}, "static_permittivity's_principal_values": {"r²SCAN+rVV10": [15.2, 20.2, 20.9], "r²SCAN": [15.7, 20.9, 21.5], "PBEsol": [16.0, 21.1, 22.1], "LDA": [15.1, 19.9, 21.1]}, "mean_optical_permittivity": {"r²SCAN+rVV10": 4.67, "r²SCAN": 4.63, "PBEsol": 5.05, "LDA": 5.08}, "gap_eV": {"r²SCAN+rVV10": 4.12, "r²SCAN": 4.11, "PBEsol": 3.59, "LDA": 3.57, "HSE06": 5.24}, "lattice_constants_A": {"r²SCAN+rVV10": [5.255, 5.058, 5.265], "r²SCAN": [5.274, 5.07, 5.304], "PBEsol": [5.251, 5.057, 5.284], "LDA": [5.203, 5.017, 5.227]}, "what_explains_them_in_r²SCAN+rVV10": {"angles_deg": [98.3, 89.9, 90.0], "volume_per_cation_site_A3": 34.62, "density_g_per_cm3": 9.985, "by_element": {"La": {"coordination": 6.6, "bond_A": 2.346, "bader_charge_e": 2.14, "mean_born_charge_e": 4.32, "shift_against_O_pm_per_MV_per_cm": 0.52}, "Hf": {"coordination": 6.7, "bond_A": 2.128, "bader_charge_e": 2.72, "mean_born_charge_e": 5.16, "shift_against_O_pm_per_MV_per_cm": 0.44}, "Ta": {"coordination": 6.5, "bond_A": 2.043, "bader_charge_e": 3.03, "mean_born_charge_e": 6.22, "shift_against_O_pm_per_MV_per_cm": 0.44}, "O": {"coordination": 3.3, "bond_A": 2.127, "bader_charge_e": -1.35, "mean_born_charge_e": -2.59}}, "mean_stress_in_the_plane_GPa": -0.9, "effective_polar_frequency_per_cm": 331, "ions'_part_of_the_permittivity_33": {"linear": 11.2, "between fields of ±1 MV/cm": 11.2}}}}, "r²SCAN+rVV10_structure_of_the_polar_phase": {"cell_A": [[10.51, 0.0, 0.0], [0.0, 10.116, 0.0], [0.053, 0.093, 10.16]], "fractional_positions": {"La": "0.9934 0.9989 0.9971; 0.4927 0.5011 0.4990", "Hf": "0.9832 0.9918 0.4990; 0.0144 0.7547 0.7470; 0.0144 0.7568 0.2507; 0.9851 0.4904 0.0006; 0.9832 0.4917 0.5002; 0.0177 0.2597 0.7453; 0.0181 0.2615 0.2555; 0.7637 0.9906 0.7501; 0.7652 0.9889 0.2507; 0.7359 0.7589 0.0029; 0.7343 0.7640 0.5036; 0.7662 0.4905 0.2475; 0.7292 0.2586 0.0015; 0.7351 0.2527 0.4969; 0.4821 0.9909 0.9997; 0.4843 0.9914 0.5026; 0.5139 0.7616 0.7539; 0.5169 0.7617 0.2471; 0.4839 0.4929 0.9994; 0.5140 0.2564 0.7506; 0.2650 0.9883 0.7492; 0.2644 0.9897 0.2497; 0.2336 0.7520 0.9967; 0.2293 0.7602 0.4986; 0.2645 0.4881 0.7511; 0.2649 0.4920 0.2489; 0.2345 0.2608 0.0027; 0.2351 0.2575 0.5008", "Ta": "0.7670 0.4895 0.7527; 0.5144 0.2555 0.2498", "O": "0.8612 0.8445 0.8662; 0.8807 0.8556 0.6234; 0.8676 0.8562 0.3764; 0.8709 0.8426 0.1322; 0.9295 0.5806 0.8127; 0.8088 0.5863 0.5792; 0.9287 0.5895 0.3216; 0.8143 0.5852 0.0673; 0.8589 0.3575 0.8728; 0.8857 0.3577 0.6258; 0.8652 0.3570 0.3767; 0.8839 0.3563 0.1257; 0.9224 0.0968 0.7961; 0.8126 0.0865 0.5617; 0.9307 0.0920 0.3189; 0.8024 0.0967 0.0791; 0.6166 0.8877 0.8773; 0.6311 0.9090 0.6260; 0.6170 0.8926 0.3763; 0.6312 0.8968 0.1247; 0.6857 0.6456 0.8182; 0.5713 0.6859 0.5808; 0.6762 0.6503 0.3313; 0.5684 0.6603 0.0684; 0.6169 0.3974 0.8720; 0.6506 0.3830 0.6353; 0.6200 0.3767 0.3602; 0.6295 0.3922 0.1234; 0.6745 0.1535 0.8302; 0.5622 0.1647 0.5679; 0.6742 0.1543 0.3179; 0.5561 0.1640 0.0777; 0.3672 0.8553 0.8771; 0.3826 0.8574 0.6281; 0.3662 0.8590 0.3760; 0.3871 0.8555 0.1241; 0.4333 0.5903 0.8182; 0.3026 0.5987 0.5806; 0.4246 0.5963 0.2963; 0.3141 0.5833 0.0618; 0.3689 0.3557 0.8780; 0.3727 0.3434 0.6320; 0.3670 0.3437 0.3644; 0.3871 0.3514 0.1267; 0.4298 0.0888 0.8196; 0.3151 0.0861 0.5665; 0.4362 0.0948 0.3145; 0.3126 0.0866 0.0685; 0.1269 0.8788 0.8627; 0.1302 0.8945 0.6214; 0.1130 0.8950 0.3731; 0.1454 0.8782 0.1321; 0.1743 0.6472 0.8243; 0.0571 0.6630 0.5667; 0.1787 0.6565 0.3238; 0.0604 0.6605 0.0680; 0.1145 0.3879 0.8764; 0.1316 0.3962 0.6248; 0.1179 0.3946 0.3780; 0.1341 0.4058 0.1255; 0.1758 0.1507 0.8295; 0.0670 0.1613 0.5686; 0.1830 0.1563 0.3235; 0.0741 0.1805 0.0846"}}, "notes_on_the_results": {"doubts": ["In every method the tetragonal cell has distorted with the cell's own period, and only 36 to 46% of the Hf and Zr that could have eight bonds keep them. That can halve its permittivity."]}, "run_times": ["one phase's search with PET-MAD, and its r²SCAN+rVV10 relaxations in our DFT code, 6 runs (96 atoms): 212 to 869 s each on 8 vCPUs (AMD EPYC).", "one phase's r²SCAN+rVV10 relaxations in our DFT code as a clamped film, with starts and steps from PET-MAD, 3 runs (96 atoms): 220 to 432 s each on 8 vCPUs (Intel Xeon).", "r²SCAN+rVV10 relaxations and responses to fields and strains, for 3 phases, in our DFT code (96 atoms): 6,596 s on 16 vCPUs (Intel Xeon).", "the phases relaxed again in r²SCAN, in our DFT code, with steps from PET-MAD (96 atoms): 343 s on 8 vCPUs (Intel Xeon).", "r²SCAN relaxations and responses to fields and strains, for 3 phases, in our DFT code (96 atoms): 1,885 s on 16 vCPUs (Intel Xeon).", "the phases relaxed again in PBEsol, in our DFT code, with steps from PET-MAD (96 atoms): 162 s on 8 vCPUs (AMD EPYC).", "PBEsol relaxations and responses to fields and strains, for 3 phases, in our DFT code (96 atoms): 2,082 s on 16 vCPUs (Intel Xeon).", "the phases relaxed again in LDA, in our DFT code, with steps from PET-MAD (96 atoms): 250 s on 8 vCPUs (Intel Xeon).", "LDA relaxations and responses to fields and strains, for 3 phases, in our DFT code (96 atoms): 1,793 s on 16 vCPUs (Intel Xeon).", "HSE06 single points in our DFT code, with a search for lower electronic states (96 atoms): 1,661 s on 16 vCPUs (Intel Xeon)."]}